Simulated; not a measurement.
{"material": "Fm-3m PtSn₂(111) on Cmmm Nb₅B₆(010)", "family": "joints between two conductors", "design": {"substrate": "Nb5B6", "film": "PtSn2", "fit": 1}, "method": "One abrupt interface between two stoichiometric slabs in vacuum, at 0 K, with the film strained to the substrate. Indices are on the axes of each space group's standard setting. Each crystal was relaxed beforehand in r²SCAN+rVV10 in VASP. The learned potential PET-MAD ranked its faces and endings, and with D3 chose the arrangement, and but for magnetic metals and some other magnets set the film's thinning and inner displacements and each slab's far face, which DFT holds as they are. r²SCAN+rVV10 in our DFT code (PAW, 480 eV, dipole correction) relaxed up to 6 Å on each side of the interface, and the same atoms of each slab alone, for up to three pairs of endings. The values are those of the pair with the highest work of separation less the cost of its two cuts, which is the potential's less what the bare slabs gain in DFT.", "check_against_measurements": {"summary": "The works were compared with published values for 30 pairs. The 6 pairs of solid elements, whose values rest on estimated surface energies, were 0.27 J/m² off (root mean square), but the 24 of a metal on a carbide, nitride or boride, mostly measured as liquid drops and then raised by 28% (the median by which the solid metals' calculated surface energies exceed their liquids' measured surface tensions), were 1.3 J/m² too high on average, and their differences hardly beat predicting none (1.15 against 1.26 J/m²). The work functions of 41 faces, nearly all of elements, were 0.31 eV off, and 0.11 eV too low on average. Works between other compounds, and the distance, are unchecked. About a fifth of the library was added after this comparison: most of its magnets, ordered alloys and semimetals, every crystal of over 24 atoms, and those with Pr, Nd or a noble gas.", "properties": {"work of separation": {"bar": "missed, with an error in a change of 1.18 J/m², against a bar of 0.45 and 1.44 for predicting no change", "least_change_taken_as_resolved": "1.45 J/m²"}, "contact potential": {"bar": "missed, with an error in a change of 0.41 eV, against a bar of 0.30 and 0.82 for predicting no change", "least_change_taken_as_resolved": "0.45 eV"}}}, "warnings": ["Nothing tests how far the two crystals would react in time, or whether this interface could be grown. Other faces, endings or oxygen contents can give very different values."], "substrate": {"formula": "Nb5B6", "space_group": "Cmmm", "lattice_lengths_A": [3.152, 22.757, 3.299], "face": "(010)", "cells_in_the_ending": 1, "outer_planes_before_relaxing": "Nb, B at 0.7 Å, B at 1.8 Å, Nb at 2.5 Å", "on_the_relaxed_bare_face": "each element's outermost atom lies at a depth of 0.0 Å for Nb and 0.7 Å for B", "bare_work_function_eV": 4.07}, "film": {"formula": "PtSn2", "space_group": "Fm-3m", "lattice_lengths_A": [6.455, 6.455, 6.455], "face": "(111)", "cells_in_the_ending": 1, "outer_planes_before_relaxing": "Sn, Pt at 0.9 Å, Sn at 1.9 Å", "on_the_relaxed_bare_face": "each element's outermost atom lies at a depth of 0.0 Å for Sn and 1.1 Å for Pt", "note": "The lattice lengths are the unstrained crystal's, and the bare levels the strained film's.", "bare_work_function_eV": 4.33}, "fit": "3 cells of PtSn₂(111) on 5 of Nb₅B₆(010), with [10-1] along [10-1], in 52.0 Å² and 146 atoms; the film is strained by +1.0% and −4.9% in the plane and +2.8% along its normal", "values": {"work_of_separation_J_per_m2": 2.64, "shortest_distance_across_A": 2.61, "contact_potential_eV": 0.26}, "standard_errors": {"work_of_separation_J_per_m2": 0.04}, "definitions": {"work_of_separation_J_per_m2": "The energy to part the interface into two relaxed slabs, with the film still strained.", "shortest_distance_across_A": "The shortest distance between an atom of the substrate and one of the film.", "contact_potential_eV": "The film's work function less the substrate's, on the bare faces that join.", "standard_errors": "Rough allowances for tied endings, a field in a slab, charge in r²SCAN's bands or a semimetal's gap on the k-mesh. They aren't statistical, and leave out the method's own error."}, "search": ["the learned potential PET-MAD, with D3's dispersion, relaxed 32 placings of 2 pairs of endings, and has a work of separation of 2.65 J/m² for this one", "Nb₅B₆ ends, before relaxing and in one cell of its face, in Nb, B at 0.7 Å, B at 1.8 Å, Nb at 2.5 Å", "PtSn₂ ends, before relaxing and in one cell of its face, in Sn, Pt at 0.9 Å, Sn at 1.9 Å"], "other_endings": ["in the same DFT with Nb₅B₆ ending in Nb, B at 0.7 Å, B at 1.7 Å, Nb at 2.6 Å, which ranks 0.08 J/m² behind: contact potential +0.26 eV and work of separation 2.57 J/m², with a bare work function of 4.07 eV for Nb₅B₆ and Sn–B nearest across (its joined cell's furthest atom, of Sn, moved 1.06 Å)", "another pair of endings ties with the first, in this ranking or in the potential's alone, so its values could have come first"], "bonding": "shortest distance across 2.61 Å (Sn–B, the film's atom first); contacts within 1.17 times their covalent radii and 0.7 Å of both atoms' shortest: Sn–B 1.9 per nm² at 2.61 Å, Sn–Nb 15.4 per nm² at 2.71–3.01 Å, Pt–Nb 7.7 per nm² at 3.38–3.50 Å", "structure": {"cell_A": [[3.152, 3.299, 0.0], [-9.455, 6.598, 0.0], [0.0, 0.0, 50.4]], "symbols": "Nb B B Nb B B Nb Nb B B Nb Nb B B Nb B B Nb Nb B B Nb Nb B B Nb B B Nb Nb B B Nb Nb B B Nb B B Nb Nb B B Nb Nb B B Nb B B Nb Nb B B Nb Nb B B Nb B B Nb Nb B B Nb Nb B B Nb B B Nb Nb B B Nb Nb B B Nb B B Nb Nb B B Nb Nb B B Nb B B Nb Nb B B Nb Nb B B Nb B B Nb Nb B B Nb Sn Pt Sn Sn Pt Sn Sn Pt Sn Sn Pt Sn Sn Pt Sn Sn Pt Sn Sn Pt Sn Sn Pt Sn Sn Pt Sn Sn Pt Sn Sn Pt Sn Sn Pt Sn", "substrate_atoms": 110, "positions_from_the_learned_potential_A": [[-4.73, 6.6, 6.97], [-6.31, 8.24, 7.67], [-4.73, 8.25, 8.62], [-6.31, 6.6, 9.51], [-4.73, 8.25, 10.42], [-6.31, 4.95, 11.37], [-4.73, 6.6, 12.1], [-6.3, 8.25, 13.92], [-4.73, 6.6, 14.67], [-3.15, 6.6, 15.71], [-4.73, 8.25, 16.46], [-6.3, 6.6, 18.28], [-4.73, 8.25, 19.02], [-6.3, 8.25, 19.98], [-4.73, 6.6, 20.88], [-6.3, 4.95, 21.78], [-4.73, 8.25, 22.74], [-6.31, 6.6, 23.46], [-4.74, 8.24, 25.29], [-6.31, 6.59, 26.06], [-4.76, 6.56, 26.98], [-6.21, 8.23, 27.86], [-1.58, 3.3, 6.97], [-3.15, 4.94, 7.67], [-1.58, 4.95, 8.62], [-3.16, 3.3, 9.51], [-1.58, 4.95, 10.42], [-0.0, 4.95, 11.37], [-1.58, 3.3, 12.1], [-3.15, 4.95, 13.92], [-1.58, 3.3, 14.67], [-0.0, 3.3, 15.71], [-1.58, 4.95, 16.46], [-3.15, 3.3, 18.28], [-1.58, 4.95, 19.02], [-3.15, 4.95, 19.98], [-1.58, 3.3, 20.88], [-0.0, 4.95, 21.78], [-1.58, 4.95, 22.74], [-3.15, 3.3, 23.47], [-1.57, 4.95, 25.31], [-3.15, 3.31, 26.05], [-1.55, 3.32, 27.0], [-3.2, 4.9, 27.85], [-1.58, 6.6, 6.97], [-6.31, 4.94, 7.67], [-4.73, 4.95, 8.62], [-3.16, 6.6, 9.51], [-4.73, 4.95, 10.42], [-3.15, 4.95, 11.37], [-1.58, 6.6, 12.1], [-6.3, 4.95, 13.92], [-4.73, 3.3, 14.67], [-3.15, 3.3, 15.71], [-4.73, 4.95, 16.46], [-3.15, 6.6, 18.28], [-4.73, 4.95, 19.02], [-6.3, 4.95, 19.98], [-1.58, 6.6, 20.88], [-3.15, 4.95, 21.78], [-4.73, 4.95, 22.74], [-3.16, 6.59, 23.46], [-4.74, 4.93, 25.3], [-3.17, 6.57, 26.05], [-1.62, 6.58, 27.04], [-6.42, 4.9, 27.78], [-7.88, 6.6, 6.97], [-0.0, 1.65, 7.67], [1.57, 1.65, 8.62], [3.15, 3.3, 9.51], [1.57, 1.65, 10.42], [-6.31, 8.25, 11.37], [-7.88, 6.6, 12.1], [0.0, 1.65, 13.92], [-7.88, 6.6, 14.67], [-6.3, 6.6, 15.71], [-7.88, 8.25, 16.46], [0.0, 0.0, 18.28], [-7.88, 8.25, 19.02], [0.0, 1.65, 19.98], [-7.88, 6.6, 20.88], [-6.3, 8.25, 21.78], [1.58, 1.65, 22.74], [-9.45, 6.6, 23.47], [1.58, 1.66, 25.32], [-9.44, 6.61, 26.1], [-7.86, 6.61, 27.03], [0.06, 1.66, 27.89], [1.57, 3.3, 6.97], [-0.0, 4.94, 7.67], [-1.58, 1.65, 8.62], [-0.0, 3.3, 9.51], [-1.58, 1.65, 10.42], [-0.0, 1.65, 11.37], [1.58, 3.3, 12.1], [0.0, 4.95, 13.92], [1.58, 3.3, 14.67], [3.15, 3.3, 15.71], [-1.58, 1.65, 16.46], [0.0, 3.3, 18.28], [-1.58, 1.65, 19.02], [0.0, 4.95, 19.98], [1.58, 3.3, 20.88], [-0.0, 1.65, 21.78], [-1.58, 1.65, 22.74], [0.01, 3.3, 23.47], [-1.55, 1.66, 25.32], [0.03, 3.32, 26.1], [1.6, 3.33, 27.05], [0.04, 5.05, 27.83], [-7.09, 7.17, 43.43], [0.62, 2.44, 42.28], [3.08, 3.23, 41.44], [0.62, 2.41, 39.55], [-6.38, 9.77, 38.58], [-7.08, 7.24, 37.58], [-6.38, 9.74, 35.74], [-7.06, 7.2, 34.74], [0.57, 2.4, 33.81], [-7.03, 7.17, 31.91], [0.5, 2.3, 31.07], [2.92, 3.17, 30.14], [-2.89, 6.07, 43.43], [-4.63, 7.94, 42.28], [-5.32, 5.43, 41.44], [-4.63, 7.91, 39.55], [-5.33, 5.37, 38.58], [-2.87, 6.14, 37.58], [-5.33, 5.34, 35.74], [-2.86, 6.13, 34.76], [-4.59, 7.96, 33.71], [-2.74, 6.12, 31.87], [-4.54, 8.03, 30.84], [-5.12, 5.56, 30.05], [-1.84, 1.67, 43.43], [-3.58, 3.54, 42.28], [-1.12, 4.33, 41.44], [-3.58, 3.51, 39.55], [-1.13, 4.27, 38.58], [-1.82, 1.74, 37.58], [-1.13, 4.24, 35.74], [-1.86, 1.68, 34.78], [-3.55, 3.63, 33.81], [-2.06, 1.55, 31.98], [-3.5, 3.65, 31.05], [-1.37, 3.51, 29.6]], "relaxed_positions_A": [[-4.73, 6.6, 6.97], [-6.31, 8.24, 7.67], [-4.73, 8.25, 8.62], [-6.31, 6.6, 9.51], [-4.73, 8.25, 10.42], [-6.31, 4.95, 11.37], [-4.73, 6.6, 12.1], [-6.3, 8.25, 13.92], [-4.73, 6.6, 14.67], [-3.15, 6.6, 15.71], [-4.73, 8.25, 16.46], [-6.3, 6.6, 18.28], [-4.73, 8.25, 19.02], [-6.3, 8.25, 19.98], [-4.73, 6.6, 20.88], [-6.3, 4.95, 21.78], [-4.73, 8.25, 22.74], [-6.31, 6.59, 23.46], [-4.74, 8.23, 25.31], [-6.31, 6.58, 26.1], [-4.75, 6.56, 27.01], [-6.22, 8.22, 27.91], [-1.58, 3.3, 6.97], [-3.15, 4.94, 7.67], [-1.58, 4.95, 8.62], [-3.16, 3.3, 9.51], [-1.58, 4.95, 10.42], [-0.0, 4.95, 11.37], [-1.58, 3.3, 12.1], [-3.15, 4.95, 13.92], [-1.58, 3.3, 14.67], [0.0, 3.3, 15.71], [-1.58, 4.95, 16.46], [-3.15, 3.3, 18.28], [-1.58, 4.95, 19.02], [-3.15, 4.95, 19.98], [-1.58, 3.3, 20.88], [0.0, 4.95, 21.78], [-1.58, 4.95, 22.74], [-3.15, 3.3, 23.47], [-1.57, 4.95, 25.32], [-3.16, 3.31, 26.09], [-1.56, 3.31, 27.01], [-3.18, 4.9, 27.88], [-1.58, 6.6, 6.97], [-6.31, 4.94, 7.67], [-4.73, 4.95, 8.62], [-3.16, 6.6, 9.51], [-4.73, 4.95, 10.42], [-3.15, 4.95, 11.37], [-1.58, 6.6, 12.1], [-6.3, 4.95, 13.92], [-4.73, 3.3, 14.67], [-3.15, 3.3, 15.71], [-4.73, 4.95, 16.46], [-3.15, 6.6, 18.28], [-4.73, 4.95, 19.02], [-6.3, 4.95, 19.98], [-1.58, 6.6, 20.88], [-3.15, 4.95, 21.78], [-4.73, 4.95, 22.74], [-3.16, 6.6, 23.47], [-4.75, 4.93, 25.32], [-3.17, 6.56, 26.09], [-1.6, 6.58, 27.08], [-6.43, 4.91, 27.82], [-7.88, 6.6, 6.97], [-0.0, 1.65, 7.67], [1.57, 1.65, 8.62], [3.15, 3.3, 9.51], [1.57, 1.65, 10.42], [-6.31, 8.25, 11.37], [-7.88, 6.6, 12.1], [0.0, 1.65, 13.92], [-7.88, 6.6, 14.67], [-6.3, 6.6, 15.71], [-7.88, 8.25, 16.46], [0.0, 0.0, 18.28], [-7.88, 8.25, 19.02], [0.0, 1.65, 19.98], [-7.88, 6.6, 20.88], [-6.3, 8.25, 21.78], [1.58, 1.65, 22.74], [-9.45, 6.6, 23.47], [1.58, 1.65, 25.32], [-9.45, 6.59, 26.13], [-7.87, 6.6, 27.05], [0.05, 1.65, 27.88], [1.57, 3.3, 6.97], [-0.0, 4.94, 7.67], [-1.58, 1.65, 8.62], [-0.0, 3.3, 9.51], [-1.58, 1.65, 10.42], [-0.0, 1.65, 11.37], [1.58, 3.3, 12.1], [0.0, 4.95, 13.92], [1.58, 3.3, 14.67], [3.15, 3.3, 15.71], [-1.58, 1.65, 16.46], [0.0, 3.3, 18.28], [-1.58, 1.65, 19.02], [0.0, 4.95, 19.98], [1.58, 3.3, 20.88], [0.0, 1.65, 21.78], [-1.58, 1.65, 22.74], [0.0, 3.3, 23.47], [-1.55, 1.66, 25.33], [0.02, 3.31, 26.11], [1.6, 3.31, 27.06], [0.03, 5.0, 27.83], [-7.08, 7.22, 43.55], [0.63, 2.49, 42.4], [3.09, 3.28, 41.57], [0.63, 2.46, 39.67], [-6.37, 9.82, 38.7], [-7.07, 7.29, 37.71], [-6.37, 9.78, 35.86], [-7.06, 7.24, 34.86], [0.58, 2.45, 33.9], [-7.0, 7.23, 32.02], [0.54, 2.35, 31.19], [2.96, 3.23, 30.2], [-2.88, 6.12, 43.55], [-4.62, 7.98, 42.4], [-5.31, 5.48, 41.57], [-4.62, 7.96, 39.67], [-5.32, 5.42, 38.7], [-2.86, 6.19, 37.71], [-5.32, 5.39, 35.86], [-2.85, 6.17, 34.88], [-4.58, 8.0, 33.81], [-2.72, 6.2, 31.96], [-4.51, 8.08, 30.97], [-5.09, 5.66, 30.05], [-1.83, 1.72, 43.55], [-3.57, 3.59, 42.4], [-1.11, 4.38, 41.57], [-3.57, 3.56, 39.67], [-1.12, 4.32, 38.7], [-1.81, 1.79, 37.71], [-1.12, 4.29, 35.86], [-1.85, 1.73, 34.9], [-3.54, 3.67, 33.89], [-2.03, 1.61, 32.07], [-3.48, 3.75, 31.15], [-1.4, 3.41, 29.61]], "largest_force_eV_per_A": 0.037}, "run_times": ["structure search with the learned potential PET-MAD and D3 (146 atoms): 125 s on 16 vCPUs (Intel Xeon).", "r²SCAN+rVV10 relaxation of a slab in our DFT code, 5 runs (36 to 146 atoms): 33 to 932 s each on 16 vCPUs (AMD EPYC, Intel Xeon).", "r²SCAN+rVV10 single point of a slab in our DFT code, 2 runs (146 atoms): 253 to 746 s each on 60 vCPUs (AMD EPYC, Intel Xeon).", "r²SCAN+rVV10 single point of a slab in our DFT code, 3 runs (36 to 110 atoms): 50 to 183 s each on 16 vCPUs (AMD EPYC)."]}